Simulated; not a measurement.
{"formula": "BeZrTe", "space_group": "Cmmm", "property": "relaxed structure and formation energy", "method": {"name": "r²SCAN+rVV10", "program": "dft", "known_error": "On layered crystals in our tests, it missed measured formation enthalpies by 0.08 eV per atom and volumes by 1.9% on average. Its competing phases and elements may have used any of our builds. Put on one zero, their energies agreed within 0.13 meV per atom in nine of ten, but about one magnetic run in fifty ended in another state."}, "notes": ["A learned potential took the relaxation's first steps, and DFT finished it. No distortion of lower symmetry was looked for, except any that an order of spins or orbitals brings, so the crystal may be unstable against one.", "The values with spin–orbit coupling rest on a further run, with no atom moved. All the others leave it out.", "The hull is built from a list of measured and predicted phases of these elements, in the same method. Most of those were relaxed by a learned potential and then loosely by DFT, which in a few left the potential's cell as it was.", "In our tests the cohesive energies of 22 transition metals missed by 0.4 eV per atom on average, and a compound carries its elements' errors in proportion.", "The states at the Fermi level are averaged over about 0.1 eV.", "The formation energy is relative to hcp Be, ω-Zr (lower in r²SCAN+rVV10 than its usual form) and trigonal Te."], "structure": {"cell": {"a": 3.73, "b": 19.313, "c": 3.72}, "sites": [["Be", "4i", 0, 0.2243, 0], ["Zr", "4j", 0, 0.3223, 0.5], ["Te", "4i", 0, 0.1004, 0]], "relaxed_in": "r²SCAN+rVV10", "before_relaxation": {"source": "a calculated one from the Alexandria database", "space_group": "Cmmm", "cell": {"a": 3.742, "b": 20.175, "c": 3.727}, "sites": [["Be", "4i", 0, 0.225, 0], ["Zr", "4j", 0, 0.3192, 0.5], ["Te", "4i", 0, 0.1055, 0]]}}, "values": {"formation_energy_eV_per_atom": -0.733, "energy_above_hull_meV_per_atom": 37, "cohesive_energy_eV_per_atom": 4.86, "band_gap_eV": 0.0, "states_at_fermi_level_per_eV_per_atom": 0.26, "unenhanced_sommerfeld_coefficient_mJ_per_K2_per_mol_of_atoms": 0.61, "density_g_per_cm3": 5.65, "volume_Å3_per_atom": 22.33, "magnetic_order": "none", "formation_energy_with_spin_orbit_eV_per_atom": -0.729, "band_gap_with_spin_orbit_eV": 0.0, "states_at_fermi_level_with_spin_orbit_per_eV_per_atom": 0.26, "dimensions_of_bonding": 2, "is_polar": false, "nearest_neighbours_Å": {"Be–Be": 2.11, "Be–Te": 2.39, "Be–Zr": 2.65}, "neighbours": {"Be": "2 Be at 2.11 Å (124° apart), 1 Te at 2.39 Å and 6 Zr (2 at 2.65 and 4 at 2.78 Å)", "Zr": "6 Be (2 at 2.65 and 4 at 2.78 Å), 4 Te at 3.03 Å and 6 Zr (2 at 3.36, 2 at 3.72 and 2 at 3.73 Å)", "Te": "1 Be at 2.39 Å and 4 Zr at 3.03 Å"}, "lowest_mixture_of_other_formulas": [{"formula": "ZrTe", "space_group": "P-6m2", "share_of_atoms": 0.458, "formation_energy_eV_per_atom": -1.074, "structure_is_from": "the Materials Project"}, {"formula": "Zr2Be17", "space_group": "R-3m", "share_of_atoms": 0.372, "formation_energy_eV_per_atom": -0.256, "structure_is_from": "the Materials Project"}, {"formula": "Zr5Te8", "space_group": "C2/m", "share_of_atoms": 0.17, "formation_energy_eV_per_atom": -1.08, "structure_is_by_analogy": true}], "energy_above_that_mixture_meV_per_atom": 37}, "notes_on_the_results": {"notes": ["Through its 4 Te, Zr shares edges with 4 Zr, and corners with 4 Zr (Zr–Te–Zr 121°). That count leaves out Be.", "The strongest bonds, judged by their lengths, form layers, and the shortest contact between those is Te–Te at 3.88 Å.", "Another structure of this formula, one built by analogy with a form of BeHfTe, in space group Cmcm, lies 27 meV per atom below the crystal. That structure has a formation energy of −0.759 eV per atom and 20.4 Å³ per atom, and is listed with 6 atoms in its primitive cell. On its own mesh of k-points, that structure's gap is zero in r²SCAN+rVV10.", "No lower state came from starting with parallel spins.", "Its electrons could fill whole bands, but these overlap the next by at least 1.24 eV."]}, "run_times": {"relaxation_and_ground_state": ["The learned potential PET-MAD, first guess at the structure, which DFT may not use (6 atoms): 14 s on 4 vCPUs (Intel Xeon).", "r²SCAN+rVV10 single point, 4 runs (6 atoms): from 6 s (240 k-points, light settings) to 14 s (240 k-points, spin-polarised, light settings) on 4 vCPUs (Intel Xeon 6975P-C), summing to 42 s.", "r²SCAN+rVV10 relaxation, 2 runs (6 atoms): 16 s (720 k-points, 6 steps) and 32 s (288 k-points, 8 steps) on 4 vCPUs.", "r²SCAN+rVV10 single point with band energies (6 atoms, 324 k-points, bands at 288 k-points): 42 s on 4 vCPUs (Intel Xeon Platinum 8124M).", "r²SCAN+rVV10 single point with density of states (6 atoms, 160 k-points, 1,280-point k-mesh for the density of states): 18 s on 4 vCPUs (Intel Xeon Platinum 8259CL).", "r²SCAN+rVV10+SOC single point with density of states (6 atoms, 160 k-points, 1,280-point k-mesh for the density of states): 38 s on 4 vCPUs (Intel Xeon 6975P-C).", "Together these used 13 vCPU-minutes."]}}